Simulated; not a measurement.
{"formula": "Bi2TiO5", "space_group": "Cmc2_1", "property": "band gap under pressure", "method": {"name": "r²SCAN, from cells of slightly less and more volume with the shape and atoms relaxed, at 0 K", "program": "dft", "known_error": "In our tests of r²SCAN on nine mostly stiff crystals without moments, the gap's dE/d ln V was on average 1.0 eV from the measured one and its dE/dP 7 meV per GPa, though a soft crystal's error per GPa can be many times that."}, "notes": ["The slopes leave out spin–orbit coupling, which can change them.", "The remaining notes are on the crystal's structure and ground state.", "With spin–orbit coupling a gap in r²SCAN is usually too narrow, so it needn't be nearer the real one than the gap without."], "caution": "The crystal's structure or ground state is in some doubt; see the notes after the results.", "structure": {"cell": {"a": 15.939, "b": 5.596, "c": 5.562}, "sites": [["Bi", "8b", 0.1693, 0.2063, 0], ["Ti", "4a", 0, 0.3087, 0.4531], ["O", "4a", 0, 0.4205, 0.7658], ["O", "8b", 0.094, 0.1467, 0.3856], ["O", "8b", 0.2458, 0.0297, 0.7122]], "relaxed_in": "r²SCAN", "starting_structure": "a calculated one from the Materials Project"}, "values": {"gap_slope_with_pressure_meV_per_GPa": 30.0, "gap_slope_with_log_volume_eV": -1.17, "least_direct_gap_slope_with_log_volume_eV": -1.17, "hydrostatic_bulk_modulus_GPa": 39.0}, "ground_state": {"method": "r²SCAN", "program": "dft", "energy_above_hull_meV_per_atom": 14, "band_gap_eV": 3.14, "band_gap_with_spin_orbit_eV": 2.91, "magnetic_order": "none"}, "notes_on_the_results": {"notes": ["With 2% less and more volume (steps of 0.02 in ln V), and the shape and atoms relaxed, the pressure changes by +0.85 and −0.71 GPa, which is a bulk modulus of 39.0 GPa. Each 1% of volume changes a by 0.25%, b by 0.30% and c by 0.45%.", "The r²SCAN gap changes by +25 meV when squeezed and by −22 meV when stretched, so dE/d ln V is −1.17 eV and dE/dP is 30.0 meV per GPa.", "The gap stays direct, so the least direct gap has nearly the same slope.", "The remaining notes are on the crystal's structure and ground state.", "Only estimates put some other structures of this formula higher, so one may still be lower. They rest partly on a stored DFT result in the DFT code's r²SCAN+rVV10, shifted by a fit to the scale of the DFT code's r²SCAN, and partly on a structure that a learned potential relaxed, and DFT didn't.", "Without spin–orbit coupling, a wide gap in r²SCAN of an oxide of Bi is typically within about 10% of the measured edge of absorption."]}, "run_times": {"this_property": ["r²SCAN relaxation in a fixed cell, 6 runs (16 atoms, 200 k-points): from 14 s (2 steps) to 46 s (7 steps) on 16 vCPUs, summing to 3.4 min.", "r²SCAN single point with band energies, 3 runs (16 atoms, 36 k-points, bands at 33 k-points): 15 to 17 s each on 4 vCPUs (AMD EPYC), summing to 48 s.", "Together these used 58 vCPU-minutes."]}}